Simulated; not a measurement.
{"formula": "TiV4Mn5", "space_group": "P4/mmm", "property": "Bader charges", "method": {"name": "r²SCAN, with Bader's analysis of the density", "program": "our DFT code", "known_error": "In our tests on over 100 crystals, our DFT code's and VASP's mean charges of an element differed by 0.01 e in the median, and by about 0.3 e at most, in perchlorates, where our DFT code's match a calculation with all the electrons."}, "notes": ["Sites are numbered by element in the order of the structure's list, and are given only where an element's atoms differ by 0.05 e or more.", "A Bader charge is not an oxidation state: in a salt it's usually smaller, and in an alloy it also counts how the atoms share the space.", "Our own script averages the atoms' charges, and gives any maximum of the density on a bond between two like atoms of a non-metal or metalloid to those atoms.", "Electrons between the atoms, as in an electride, count as an atom's unless the density has a maximum there.", "The remaining notes are on the crystal's structure and ground state.", "r²SCAN can give a metal moments that are too large, or that the real one lacks, and can choose the wrong order.", "r²SCAN's large moments on V made several metals' volumes over 5% too large in our tests."], "structure": {"cell": {"a": 2.968, "c": 14.949}, "sites": [["Ti", "1a", 0, 0, 0], ["V", "2g", 0, 0, 0.2005], ["V", "2g", 0, 0, 0.4003], ["Mn", "1d", 0.5, 0.5, 0.5], ["Mn", "2h", 0.5, 0.5, 0.1066], ["Mn", "2h", 0.5, 0.5, 0.3021]], "relaxed_in": "r²SCAN", "starting_structure": "a calculated one from the Open Quantum Materials Database"}, "values": {"mean_charges_e": {"Ti": 1.11, "V": 0.61, "Mn": -0.71}, "charges_of_unlike_sites_e": {"Mn1": -0.6, "Mn2": -0.89, "Mn3": -0.59}, "mean_basin_volumes_Å3": {"Ti": 10.5, "V": 11.4, "Mn": 15.2}}, "ground_state": {"method": "r²SCAN", "program": "our DFT code", "energy_above_hull_meV_per_atom": 0, "magnetic_order": "ferrimagnetic"}, "run_times": {"this_property": ["Our DFT code, r²SCAN single point with Bader charges (10 atoms, 676 k-points, spin-polarised): 95 s on 4 vCPUs (AMD EPYC)."]}}